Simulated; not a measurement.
{"formula": "BaAu", "space_group": "Pm-3m", "property": "Bader charges", "method": {"name": "r²SCAN, with Bader's analysis of the density", "program": "our DFT code", "known_error": "In our tests on over 100 crystals, our DFT code's and VASP's mean charges of an element differed by 0.01 e in the median, and by about 0.3 e at most, in perchlorates, where our DFT code's match a calculation with all the electrons."}, "notes": ["A Bader charge is not an oxidation state: in a salt it's usually smaller, and in an alloy it also counts how the atoms share the space.", "Our own script averages the atoms' charges, and gives any maximum of the density on a bond between two like atoms of a non-metal or metalloid to those atoms.", "Electrons between the atoms, as in an electride, count as an atom's unless the density has a maximum there.", "The values leave out spin–orbit coupling."], "structure": {"cell": {"a": 3.989}, "sites": [["Ba", "1a", 0, 0, 0], ["Au", "1b", 0.5, 0.5, 0.5]], "relaxed_in": "r²SCAN", "starting_structure": "a calculated one from the Alexandria database"}, "values": {"mean_charges_e": {"Ba": 1.23, "Au": -1.23}, "mean_basin_volumes_Å3": {"Ba": 27.3, "Au": 36.1}}, "ground_state": {"method": "r²SCAN", "program": "our DFT code", "energy_above_hull_meV_per_atom": 27, "magnetic_order": "none"}, "notes_on_the_results": {"notes": ["The remaining notes are on the crystal's structure and ground state.", "The crystal lies 27 meV per atom above another structure of this formula, a measured one (COD 1510584) in space group Pnma."]}, "run_times": {"this_property": ["Our DFT code, r²SCAN single point with Bader charges (2 atoms, 3,456 k-points): 6 s on 4 vCPUs (Intel Xeon)."]}}